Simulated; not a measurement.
{"series": "recombinative desorption, as the reaction changes (crystal: Si; face: (001)-2×1; cover of the other sites: H; site: neighbouring atoms of two dimers in one row; a guest atom: with one Sn atom just under the site)", "what_changes": "the reaction", "about": "These values are gathered from the members' own records, and the series may have further members that aren't given here. A pair of members is compared in the methods that have both. The methods disagree on it if two put it in opposite orders, each by more than any stated margin, and it's otherwise too close to tell if one is within that margin. Signs are counted likewise. A percentage is null where the mean size is within the margin. Agreement between methods doesn't show that they're right.", "quantities": [{"quantity": "the barrier from the lowest earlier minimum on the surface to the saddle, in eV", "methods_and_checks": ["Plane-wave PAW DFT on slabs in the DFT code, with no zero-point terms. A learned potential proposed the structures, r²SCAN+rVV10 converged them, and any other method is a single point on those. This sort of step missed our check against measurements. Against 6 measured barriers to the desorption of H₂ from Si, Ge and diamond, and of HCl and HBr from Ge, with zero-point terms added and the lowest of our mechanisms for each, r²SCAN+rVV10 was off by 0.33 eV on average (15% of their mean size), and too high in 4. On the same structures the error was 0.34 eV (15%) in HSE06-D3(BJ), 0.43 eV (19%) in rev-vdW-DF2, 0.49 eV (21%) in RPBE. Of 8 differences over 0.3 eV between those cases, r²SCAN+rVV10 had the right sign in 8, and was off by 0.63 eV (39%) on average. Most of the references rest on desorption peaks with an assumed prefactor, and are uncertain by about 15%. The largest misses, on diamond, are each for one mechanism. RPBE has no dispersion term, so can put a state that dispersion binds, as it does a large adsorbed molecule, far too high. The methods' agreement is therefore also counted without it."], "members": [{"member": "Cl* + H* → HCl(g), at neighbouring atoms of two dimers in one row (Si–Cl and Si–H)", "note": "Its own record lists a doubt.", "r²SCAN+rVV10": 2.98, "HSE06-D3(BJ)": 2.95, "rev-vdW-DF2": 2.72, "RPBE": 2.72}, {"member": "H* + H* → H₂(g), at neighbouring atoms of two dimers in one row (Si–H and Si–H)", "r²SCAN+rVV10": 2.31, "HSE06-D3(BJ)": 2.28, "rev-vdW-DF2": 2.1, "RPBE": 2.13, "ωB97M-V": 2.74}], "agreement": {"margin": 0.03, "all methods but RPBE": {"on_each_member's_sign": {"agree": 2, "disagree": 0}, "on_each_pair's_order": {"agree": 1, "disagree": 0}}, "all methods": {"on_each_member's_sign": {"agree": 2, "disagree": 0}, "on_each_pair's_order": {"agree": 1, "disagree": 0}}, "HSE06-D3(BJ) against r²SCAN+rVV10": {"on_each_member's_sign": {"agree": 2, "disagree": 0}, "on_each_pair's_order": {"agree": 1, "disagree": 0}, "mean_difference": -0.03, "mean_absolute_difference_as_percent_of_the_mean_size": 1.1, "mean_absolute_difference_in_changes_between_members_as_percent_of_their_mean_size": 0.0}, "rev-vdW-DF2 against r²SCAN+rVV10": {"on_each_member's_sign": {"agree": 2, "disagree": 0}, "on_each_pair's_order": {"agree": 1, "disagree": 0}, "mean_difference": -0.235, "mean_absolute_difference_as_percent_of_the_mean_size": 8.9, "mean_absolute_difference_in_changes_between_members_as_percent_of_their_mean_size": 7.5}, "RPBE against r²SCAN+rVV10": {"on_each_member's_sign": {"agree": 2, "disagree": 0}, "on_each_pair's_order": {"agree": 1, "disagree": 0}, "mean_difference": -0.22, "mean_absolute_difference_as_percent_of_the_mean_size": 8.3, "mean_absolute_difference_in_changes_between_members_as_percent_of_their_mean_size": 11.9}}}, {"quantity": "the largest rise on the whole way from the reactants to the products, any desorption included, in eV", "methods_and_checks": ["Plane-wave PAW DFT on slabs in the DFT code, with no zero-point terms. A learned potential proposed the structures, r²SCAN+rVV10 converged them, and any other method is a single point on those. This sort of step missed our check against measurements. Against 6 measured barriers to the desorption of H₂ from Si, Ge and diamond, and of HCl and HBr from Ge, with zero-point terms added and the lowest of our mechanisms for each, r²SCAN+rVV10 was off by 0.33 eV on average (15% of their mean size), and too high in 4. On the same structures the error was 0.34 eV (15%) in HSE06-D3(BJ), 0.43 eV (19%) in rev-vdW-DF2, 0.49 eV (21%) in RPBE. Of 8 differences over 0.3 eV between those cases, r²SCAN+rVV10 had the right sign in 8, and was off by 0.63 eV (39%) on average. Most of the references rest on desorption peaks with an assumed prefactor, and are uncertain by about 15%. The largest misses, on diamond, are each for one mechanism. RPBE has no dispersion term, so can put a state that dispersion binds, as it does a large adsorbed molecule, far too high. The methods' agreement is therefore also counted without it."], "members": [{"member": "Cl* + H* → HCl(g), at neighbouring atoms of two dimers in one row (Si–Cl and Si–H)", "note": "Its own record lists a doubt.", "r²SCAN+rVV10": 3.14, "HSE06-D3(BJ)": 3.14, "rev-vdW-DF2": 3.08, "RPBE": 2.78}, {"member": "H* + H* → H₂(g), at neighbouring atoms of two dimers in one row (Si–H and Si–H)", "r²SCAN+rVV10": 2.32, "HSE06-D3(BJ)": 2.34, "rev-vdW-DF2": 2.25, "RPBE": 2.13, "ωB97M-V": 2.74}], "agreement": {"margin": 0.03, "all methods but RPBE": {"on_each_member's_sign": {"agree": 2, "disagree": 0}, "on_each_pair's_order": {"agree": 1, "disagree": 0}}, "all methods": {"on_each_member's_sign": {"agree": 2, "disagree": 0}, "on_each_pair's_order": {"agree": 1, "disagree": 0}}, "HSE06-D3(BJ) against r²SCAN+rVV10": {"on_each_member's_sign": {"agree": 2, "disagree": 0}, "on_each_pair's_order": {"agree": 1, "disagree": 0}, "mean_difference": 0.01, "mean_absolute_difference_as_percent_of_the_mean_size": 0.4, "mean_absolute_difference_in_changes_between_members_as_percent_of_their_mean_size": 2.4}, "rev-vdW-DF2 against r²SCAN+rVV10": {"on_each_member's_sign": {"agree": 2, "disagree": 0}, "on_each_pair's_order": {"agree": 1, "disagree": 0}, "mean_difference": -0.065, "mean_absolute_difference_as_percent_of_the_mean_size": 2.4, "mean_absolute_difference_in_changes_between_members_as_percent_of_their_mean_size": 1.2}, "RPBE against r²SCAN+rVV10": {"on_each_member's_sign": {"agree": 2, "disagree": 0}, "on_each_pair's_order": {"agree": 1, "disagree": 0}, "mean_difference": -0.275, "mean_absolute_difference_as_percent_of_the_mean_size": 10.1, "mean_absolute_difference_in_changes_between_members_as_percent_of_their_mean_size": 20.7}}}, {"quantity": "the reaction energy, in eV", "methods_and_checks": ["Plane-wave PAW DFT on slabs in the DFT code, with no zero-point terms. A learned potential proposed the structures, r²SCAN+rVV10 converged them, and any other method is a single point on those. This sort of step missed our check against measurements. Against 6 measured barriers to the desorption of H₂ from Si, Ge and diamond, and of HCl and HBr from Ge, with zero-point terms added and the lowest of our mechanisms for each, r²SCAN+rVV10 was off by 0.33 eV on average (15% of their mean size), and too high in 4. On the same structures the error was 0.34 eV (15%) in HSE06-D3(BJ), 0.43 eV (19%) in rev-vdW-DF2, 0.49 eV (21%) in RPBE. Of 8 differences over 0.3 eV between those cases, r²SCAN+rVV10 had the right sign in 8, and was off by 0.63 eV (39%) on average. Most of the references rest on desorption peaks with an assumed prefactor, and are uncertain by about 15%. The largest misses, on diamond, are each for one mechanism. RPBE has no dispersion term, so can put a state that dispersion binds, as it does a large adsorbed molecule, far too high. The methods' agreement is therefore also counted without it."], "members": [{"member": "Cl* + H* → HCl(g), at neighbouring atoms of two dimers in one row (Si–Cl and Si–H)", "note": "Its own record lists a doubt.", "r²SCAN+rVV10": 3.14, "HSE06-D3(BJ)": 3.14, "rev-vdW-DF2": 3.08, "RPBE": 2.74}, {"member": "H* + H* → H₂(g), at neighbouring atoms of two dimers in one row (Si–H and Si–H)", "r²SCAN+rVV10": 2.32, "HSE06-D3(BJ)": 2.34, "rev-vdW-DF2": 2.25, "RPBE": 2.1, "ωB97M-V": 2.73}], "agreement": {"margin": 0.03, "all methods but RPBE": {"on_each_member's_sign": {"agree": 2, "disagree": 0}, "on_each_pair's_order": {"agree": 1, "disagree": 0}}, "all methods": {"on_each_member's_sign": {"agree": 2, "disagree": 0}, "on_each_pair's_order": {"agree": 1, "disagree": 0}}, "HSE06-D3(BJ) against r²SCAN+rVV10": {"on_each_member's_sign": {"agree": 2, "disagree": 0}, "on_each_pair's_order": {"agree": 1, "disagree": 0}, "mean_difference": 0.01, "mean_absolute_difference_as_percent_of_the_mean_size": 0.4, "mean_absolute_difference_in_changes_between_members_as_percent_of_their_mean_size": 2.4}, "rev-vdW-DF2 against r²SCAN+rVV10": {"on_each_member's_sign": {"agree": 2, "disagree": 0}, "on_each_pair's_order": {"agree": 1, "disagree": 0}, "mean_difference": -0.065, "mean_absolute_difference_as_percent_of_the_mean_size": 2.4, "mean_absolute_difference_in_changes_between_members_as_percent_of_their_mean_size": 1.2}, "RPBE against r²SCAN+rVV10": {"on_each_member's_sign": {"agree": 2, "disagree": 0}, "on_each_pair's_order": {"agree": 1, "disagree": 0}, "mean_difference": -0.31, "mean_absolute_difference_as_percent_of_the_mean_size": 11.4, "mean_absolute_difference_in_changes_between_members_as_percent_of_their_mean_size": 22.0}}}]}